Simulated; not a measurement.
{"formula": "La4BiTe7", "space_group": "P-4m2", "property": "Bader charges", "method": {"name": "r²SCAN+rVV10, with Bader's analysis of the density", "program": "our DFT code", "known_error": "In our tests on over 100 crystals, our DFT code's and VASP's mean charges of an element differed by 0.01 e in the median, and by about 0.3 e at most, in perchlorates, where our DFT code's match a calculation with all the electrons."}, "notes": ["Sites are numbered by element in the order of the structure's list, and are given only where an element's atoms differ by 0.05 e or more.", "A Bader charge is not an oxidation state: in a salt it's usually smaller, and in an alloy it also counts how the atoms share the space.", "Our own script averages the atoms' charges, and gives any maximum of the density on a bond between two like atoms of a non-metal or metalloid to those atoms.", "Electrons between the atoms, as in an electride, count as an atom's unless the density has a maximum there.", "The values leave out spin–orbit coupling."], "structure": {"cell": {"a": 4.528, "c": 18.718}, "sites": [["La", "2g", 0, 0.5, 0.1416], ["La", "2g", 0, 0.5, 0.6355], ["Bi", "1a", 0, 0, 0], ["Te", "1b", 0.5, 0.5, 0], ["Te", "1c", 0.5, 0.5, 0.5], ["Te", "1d", 0, 0, 0.5], ["Te", "2g", 0, 0.5, 0.3188], ["Te", "2g", 0, 0.5, 0.8133]], "relaxed_in": "r²SCAN+rVV10", "starting_structure": "a calculated one, made by putting other elements into a structure from the Materials Project or the Crystallography Open Database and relaxing it with the learned potential PET-OMat"}, "values": {"mean_charges_e": {"La": 1.69, "Bi": -0.31, "Te": -0.92}, "charges_of_unlike_sites_e": {"Te1": -0.71, "Te2": -0.55, "Te3": -0.55, "Te4": -1.14, "Te5": -1.16}, "mean_basin_volumes_Å3": {"La": 22.8, "Bi": 32.6, "Te": 37.2}}, "ground_state": {"method": "r²SCAN+rVV10", "program": "our DFT code", "energy_above_hull_meV_per_atom": 11, "magnetic_order": "none"}, "run_times": {"this_property": ["Our DFT code, r²SCAN+rVV10 single point with Bader charges (12 atoms, 256 k-points): 23 s on 16 vCPUs (AMD EPYC)."]}}